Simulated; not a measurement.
{"formula": "In2Se3", "space_group": "I4_1md", "property": "dielectric response", "method": {"name": "r²SCAN perturbation theory for the field, and r²SCAN+rVV10 finite displacements for the vibrations, at 0 K", "program": "dft", "known_error": "In our tests against measurements, in r²SCAN, electronic permittivities of main-group and closed-shell compounds were typically 4% too high (65 crystals), and static ones under 20 were 4% off (85, mostly measured at room temperature)."}, "notes": ["The indices and the reflectance, at normal incidence, hold well below the gap and above the vibrations, and the polarisability is by Clausius and Mossotti's relation. A single permittivity is a mean over directions, and the single index and the reflectance follow from the mean electronic permittivity. The principal indices are listed lowest first, and the birefringence is their spread.", "Tensors have x along a and y in the plane of a and b, and a Born tensor is that of the atom at its site's listed position, with a row for each direction of the field. An element's sites are numbered in the structure's order.", "The listed frequencies are harmonic, at Γ and transverse, with each degenerate set given once. Stability away from Γ wasn't calculated.", "The static permittivity is for a cell that keeps its shape, so it leaves out any part from a piezoelectric strain.", "The remaining notes are on the crystal's structure and ground state.", "The gap in r²SCAN+rVV10 is typically 20 to 30% too narrow, by our tests."], "caution": "The crystal's structure or ground state is in some doubt; see the notes after the results.", "values": {"static_permittivity": 8.17, "electronic_permittivity": 5.26, "ionic_permittivity": 2.91, "refractive_index": 2.29, "principal_refractive_indices": [2.247, 2.316, 2.316], "birefringence": 0.068, "reflectance_below_the_gap": 0.154, "electronic_polarisability_Å3_per_formula_unit": 23.3, "static_permittivity_tensor": [[8.68, 0, 0], [0, 8.68, 0], [0, 0, 7.15]], "electronic_permittivity_tensor": [[5.36, 0, 0], [0, 5.36, 0], [0, 0, 5.05]], "born_charges_e": [{"site": "In", "mean": 2.53, "tensor": [[1.75, 0, 0], [0, 3.44, 0.27], [0, 0.81, 2.4]]}, {"site": "Se1", "mean": -1.54, "tensor": [[-2.75, 0, 0], [0, -0.7, 0], [0, 0, -1.16]]}, {"site": "Se2", "mean": -1.76, "tensor": [[-1.94, 0, 0], [0, -1.52, -0.69], [0, -0.59, -1.82]]}], "infrared_active_frequencies_cm-1": [37, 42, 68, 97, 163, 168, 188, 195, 200, 233, 247], "permittivity_that_each_adds": [0.01, 0.62, 0.03, 0.21, 0.98, 0.03, 0.25, 0.38, 0.07, 0.24, 0.07], "other_optical_frequencies_cm-1": [30, 64, 65, 132, 154, 164, 189, 208, 244], "highest_polar_longitudinal_frequency_cm-1": 255}, "measured": ["Measured on In2Se3 (phase not stated): electronic permittivity 9.53.", "Measured on In2Se3 (3-layer polytype, R3m): highest zone-centre phonon 250 cm⁻¹ (295 K, micro-Raman).", "Measured on In2Se3 (3-layer polytype, R3m): highest zone-centre phonon 247.5 cm⁻¹ (powder, Raman).", "Measured on In2Se3 (phase not stated): static permittivity 16.68."], "structure": {"cell": {"a": 7.512, "c": 11.767}, "sites": [["In", "8b", 0, 0.2358, 0], ["Se", "4a", 0, 0, 0.616], ["Se", "8b", 0, 0.2417, 0.2204]], "relaxed_in": "r²SCAN+rVV10", "starting_structure": "a calculated one from the Alexandria database"}, "ground_state": {"method": "r²SCAN+rVV10", "program": "dft", "energy_above_hull_meV_per_atom": 46, "magnetic_order": "none"}, "notes_on_the_results": {"notes": ["Of the 2.91 that the ions add to the mean permittivity, 0.98 comes from the vibration at 163 cm⁻¹ (kinetic energy 66% Se and 34% In), 0.62 from that at 42 cm⁻¹ (70% Se and 30% In) and 0.38 from that at 195 cm⁻¹ (72% Se and 28% In). The polar vibrations' mean frequency, weighted by what each adds and taken over inverse squares, is 81 cm⁻¹.", "The lowest optical vibration's kinetic energy is 62% In and 38% Se, and the highest one's 62% In and 38% Se.", "The remaining notes are on the crystal's structure and ground state.", "The crystal lies 46 meV per atom above another structure of this formula, one built by analogy with a form of In₂S₃, in space group I4_1/amd.", "Another structure of this formula, a measured one (COD 2106380) in space group P6_1, lies 42 meV per atom below the crystal."]}, "run_times": {"this_property": ["r²SCAN+rVV10 finite-difference Γ-point phonons with their ground state (10 atoms, 75 k-points): 72 s on 16 vCPUs (AMD EPYC).", "r²SCAN DFPT permittivity and Born charges with their ground state (10 atoms, 75 k-points, further k-points of its own for the field's response): 37 s on 16 vCPUs (AMD EPYC).", "Together these used 29 vCPU-minutes."]}}